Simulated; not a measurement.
{"material": "amorphous Zn₀.₈Sr₀.₂O₁ on GaN", "family": "amorphous insulators on GaN and silicon carbide", "design": {"channel": "GaN", "host": "Zn", "guest": "Sr", "share": 0.2, "nitrogen": 0}, "what": "one cell of amorphous Zn₀.₈Sr₀.₂O₁", "formula": "Sr13Zn52O65", "method": "Quenched from the melt with the learned potential PET-MAD, which also gave the vibrations, and relaxed with its cell in r²SCAN (our DFT code). The gap with vibrations is from one snapshot, so its difference from the gap at rest is noisy. A gap is at Γ. It passes over one filled level for every 20 anions, and up to as many empty ones that are spread over fewer than ten atoms. The optical permittivity is from r²SCAN in VASP.", "check_against_measurements": {"summary": "Barriers for holes were compared with 18 photoemission values from three groups, mostly of simple oxides on GaN. A change of insulator within one group's values was 0.63 eV off, against 1.03 eV for predicting no change, but among the metal oxides alone it was hardly better than predicting no change. Barriers for electrons failed the same check (1.6 eV off, no better than no change), and oxynitrides, the interface's own dipole and the other properties are unchecked.", "properties": {"barrier for holes": {"bar": "missed, with an error in a change of 0.63 eV, where 0.5 was allowed and predicting no change gives 1.03", "least_change_taken_as_resolved": "0.65 eV"}}, "failed": {"barrier for electrons": "an error in a change of 1.63 eV, against a bar of 0.50 and 1.60 for predicting no change"}}, "known_limit": "Against 12 measured cases on GaN and SiC, ten of this method's conduction edges were within about 0.8 eV, as often high as low. MgO's was about 3 eV too low, and that of an oxide of Al and Ti 1.5 eV too high. So a change in the barrier for electrons between insulators was no better than predicting none.", "caveats": ["By our own rule, a cell is partly crystallised if its cations' strongest Bragg peak is over half a perfect crystal's. Glassy ones have 0.15 to 0.4 of it, and some lie between.", "The hybrid's gaps of these glasses can miss those of real films by about 2 eV either way. Silica's is 9.9 eV against a measured 8.9 (Afanas'ev and Stesmans, 2000), and MgO's barriers on GaN are 2.3 eV for holes and 0.1 for electrons, against a measured 1.2 and 2.8 (Supardan and colleagues, 2019)."], "quench_ps": 14.7, "partly_crystallised": false, "density_g_cm3": 4.958, "optical_permittivity_zz": 3.815, "gap_ev": {"r2scan": 1.708, "hse06": 2.873, "dielectric_dependent_pbe0": 3.71, "dielectric_dependent_pbe0_with_vibrations": 3.548}, "cations": {"Sr": {"anions_around": 5.923, "median_bond_angstrom": 2.53}, "Zn": {"anions_around": 3.808, "median_bond_angstrom": 1.97}}, "largest_force_left_ev_angstrom": 0.043, "structure_from_learned_potential": {"lattice_angstrom": [[12.383, 0.0, 0.0], [0.0, 12.383, 0.0], [0.0, 0.0, 12.383]], "sites_fractional": [["Zn", 0.074, 0.064, 0.4187], ["O", 0.3678, 0.2535, 0.829], ["O", 0.4576, 0.7882, 0.0973], ["O", 0.9594, 0.0387, 0.7601], ["Sr", 0.6631, 0.5613, 0.8304], ["O", 0.0034, 0.4411, 0.7136], ["O", 0.1834, 0.2904, 0.6161], ["Zn", 0.8478, 0.4187, 0.7007], ["O", 0.9695, 0.7487, 0.0388], ["Sr", 0.2937, 0.948, 0.5764], ["Zn", 0.0823, 0.2709, 0.9644], ["Zn", 0.2677, 0.9077, 0.3026], ["Zn", 0.3981, 0.7455, 0.2331], ["Zn", 0.4171, 0.7374, 0.5094], ["Zn", 0.4824, 0.138, 0.6125], ["Sr", 0.2281, 0.4678, 0.0436], ["O", 0.3824, 0.1179, 0.5046], ["O", 0.2058, 0.2696, 0.0522], ["Sr", 0.8648, 0.1798, 0.1542], ["Zn", 0.0636, 0.7193, 0.1728], ["O", 0.9387, 0.2225, 0.9666], ["O", 0.5037, 0.8669, 0.5107], ["O", 0.7561, 0.2391, 0.3215], ["O", 0.3779, 0.4103, 0.1609], ["Sr", 0.0112, 0.2189, 0.6949], ["Zn", 0.1987, 0.6992, 0.5664], ["O", 0.6542, 0.987, 0.3141], ["Zn", 0.5528, 0.5692, 0.3933], ["O", 0.8939, 0.9834, 0.1511], ["O", 0.1788, 0.9523, 0.1799], ["O", 0.4568, 0.5901, 0.5061], ["Sr", 0.4941, 0.9953, 0.117], ["O", 0.7696, 0.7165, 0.9054], ["O", 0.7629, 0.383, 0.8389], ["Zn", 0.2833, 0.1826, 0.9427], ["Zn", 0.4057, 0.1344, 0.3501], ["O", 0.3279, 0.7672, 0.3674], ["Zn", 0.2313, 0.6455, 0.3274], ["O", 0.0199, 0.1256, 0.2901], ["O", 0.0774, 0.8144, 0.5773], ["Sr", 0.3981, 0.8827, 0.8473], ["Zn", 0.5002, 0.3013, 0.1423], ["O", 0.7814, 0.347, 0.0686], ["O", 0.5353, 0.2898, 0.9902], ["O", 0.5714, 0.2352, 0.6847], ["O", 0.0043, 0.4193, 0.4677], ["Zn", 0.2909, 0.2534, 0.5106], ["O", 0.6883, 0.0802, 0.1167], ["Zn", 0.7801, 0.7793, 0.6223], ["O", 0.696, 0.876, 0.7084], ["O", 0.4606, 0.0069, 0.7031], ["Zn", 0.9233, 0.7254, 0.8655], ["Zn", 0.1082, 0.4277, 0.5864], ["O", 0.5252, 0.7245, 0.8362], ["Zn", 0.3265, 0.4978, 0.5067], ["O", 0.063, 0.6668, 0.8139], ["Zn", 0.0339, 0.9514, 0.6385], ["Zn", 0.209, 0.9547, 0.0261], ["O", 0.3459, 0.6022, 0.9667], ["O", 0.7311, 0.7897, 0.1727], ["Zn", 0.7034, 0.4753, 0.1084], ["Zn", 0.7481, 0.5617, 0.5279], ["Zn", 0.6012, 0.716, 0.1479], ["O", 0.8347, 0.9522, 0.9272], ["O", 0.1727, 0.9491, 0.4176], ["O", 0.3411, 0.0438, 0.9858], ["O", 0.1126, 0.66, 0.4335], ["Zn", 0.0804, 0.5075, 0.8327], ["Zn", 0.7507, 0.9439, 0.1969], ["O", 0.2129, 0.5453, 0.6098], ["O", 0.6965, 0.5103, 0.3979], ["Zn", 0.952, 0.9035, 0.0285], ["Zn", 0.6461, 0.138, 0.2685], ["O", 0.817, 0.5768, 0.133], ["Zn", 0.0736, 0.5112, 0.3691], ["O", 0.9992, 0.8148, 0.2855], ["Zn", 0.7243, 0.2369, 0.7346], ["Zn", 0.4907, 0.3674, 0.652], ["Zn", 0.5313, 0.9349, 0.3803], ["Zn", 0.8092, 0.7147, 0.0559], ["Zn", 0.4874, 0.519, 0.1616], ["Zn", 0.9562, 0.5194, 0.103], ["O", 0.3229, 0.7592, 0.6381], ["O", 0.8295, 0.2777, 0.6319], ["O", 0.0101, 0.086, 0.5504], ["O", 0.2449, 0.4928, 0.3647], ["Zn", 0.1189, 0.0399, 0.8356], ["O", 0.28, 0.2377, 0.3482], ["O", 0.7117, 0.1552, 0.8688], ["O", 0.5783, 0.9448, 0.9302], ["Sr", 0.9777, 0.6401, 0.6217], ["Zn", 0.0716, 0.8171, 0.4219], ["O", 0.0644, 0.007, 0.9789], ["Zn", 0.6519, 0.82, 0.8651], ["Zn", 0.6899, 0.2815, 0.9609], ["Zn", 0.9218, 0.0842, 0.9094], ["O", 0.1753, 0.9349, 0.7411], ["Zn", 0.4824, 0.6728, 0.9747], ["Zn", 0.1408, 0.7994, 0.8084], ["O", 0.4026, 0.3636, 0.5313], ["Zn", 0.4619, 0.3666, 0.881], ["O", 0.4057, 0.9811, 0.296], ["O", 0.9036, 0.7988, 0.7226], ["O", 0.4987, 0.1782, 0.234], ["O", 0.5895, 0.5809, 0.0487], ["O", 0.1481, 0.1937, 0.839], ["O", 0.5982, 0.4114, 0.2095], ["O", 0.2202, 0.684, 0.173], ["O", 0.7821, 0.5579, 0.6715], ["Zn", 0.8797, 0.3709, 0.943], ["Sr", 0.1934, 0.1492, 0.1992], ["Sr", 0.9034, 0.2465, 0.4518], ["O", 0.2211, 0.4438, 0.846], ["Zn", 0.5659, 0.9127, 0.6413], ["O", 0.2331, 0.8252, 0.9365], ["O", 0.8153, 0.7041, 0.4985], ["Zn", 0.3122, 0.3758, 0.2943], ["Zn", 0.2743, 0.7202, 0.0361], ["Zn", 0.8403, 0.9328, 0.7709], ["O", 0.5149, 0.6395, 0.2612], ["O", 0.4973, 0.4639, 0.7713], ["O", 0.0242, 0.5692, 0.231], ["Sr", 0.848, 0.6818, 0.3057], ["Sr", 0.343, 0.5882, 0.7627], ["O", 0.0158, 0.4475, 0.98], ["Zn", 0.0248, 0.9621, 0.2304], ["Sr", 0.5152, 0.1255, 0.8556], ["Zn", 0.6918, 0.3743, 0.3239], ["Zn", 0.7064, 0.0283, 0.9713], ["Zn", 0.2395, 0.3147, 0.7607]]}, "structure_after_r2scan": {"lattice_angstrom": [[12.574, 0.164, 0.036], [0.164, 11.95, -0.249], [0.036, -0.249, 12.444]], "sites_fractional": [["Zn", 0.0708, 0.0659, 0.4257], ["O", 0.3596, 0.2742, 0.8544], ["O", 0.446, 0.7912, 0.0892], ["O", 0.961, 0.0455, 0.7656], ["Sr", 0.6568, 0.5589, 0.8198], ["O", 0.0024, 0.4495, 0.7111], ["O", 0.1868, 0.2809, 0.6256], ["Zn", 0.8494, 0.4283, 0.6987], ["O", 0.9663, 0.7229, 0.0641], ["Sr", 0.2784, 0.9475, 0.5881], ["Zn", 0.0738, 0.2846, 0.9685], ["Zn", 0.2697, 0.9093, 0.3031], ["Zn", 0.4267, 0.7796, 0.2477], ["Zn", 0.4281, 0.7278, 0.4986], ["Zn", 0.4844, 0.138, 0.6023], ["Sr", 0.2172, 0.4742, 0.0562], ["O", 0.3877, 0.0993, 0.498], ["O", 0.1901, 0.2746, 0.0642], ["Sr", 0.8643, 0.1827, 0.1567], ["Zn", 0.0688, 0.7103, 0.1882], ["O", 0.9408, 0.2127, 0.978], ["O", 0.539, 0.8398, 0.5017], ["O", 0.7587, 0.2405, 0.3203], ["O", 0.3757, 0.4027, 0.1603], ["Sr", 0.0086, 0.225, 0.6976], ["Zn", 0.2095, 0.6956, 0.5629], ["O", 0.6708, 0.9917, 0.3226], ["Zn", 0.5527, 0.546, 0.3564], ["O", 0.9007, 0.9799, 0.1451], ["O", 0.1791, 0.9491, 0.1813], ["O", 0.461, 0.5725, 0.4741], ["Sr", 0.4933, 0.9996, 0.1069], ["O", 0.7618, 0.7205, 0.8947], ["O", 0.7662, 0.3835, 0.8369], ["Zn", 0.2776, 0.1901, 0.9552], ["Zn", 0.4105, 0.1213, 0.3478], ["O", 0.3289, 0.7658, 0.3659], ["Zn", 0.2462, 0.6369, 0.3252], ["O", 0.0152, 0.1274, 0.2976], ["O", 0.0933, 0.8226, 0.5809], ["Sr", 0.3856, 0.892, 0.8457], ["Zn", 0.505, 0.302, 0.1472], ["O", 0.7722, 0.3399, 0.0685], ["O", 0.5364, 0.3016, 0.9936], ["O", 0.5726, 0.2325, 0.6813], ["O", 0.0121, 0.4195, 0.4738], ["Zn", 0.2902, 0.2422, 0.5134], ["O", 0.6905, 0.0803, 0.1166], ["Zn", 0.7703, 0.7987, 0.6057], ["O", 0.6877, 0.8893, 0.7066], ["O", 0.4501, 0.0109, 0.7004], ["Zn", 0.8947, 0.7474, 0.8307], ["Zn", 0.1156, 0.4255, 0.59], ["O", 0.5175, 0.7286, 0.8312], ["Zn", 0.3348, 0.4886, 0.5054], ["O", 0.0363, 0.6862, 0.8129], ["Zn", 0.0057, 0.9448, 0.6386], ["Zn", 0.2113, 0.9373, 0.0285], ["O", 0.3826, 0.5613, 0.9945], ["O", 0.73, 0.7942, 0.1595], ["Zn", 0.6941, 0.4737, 0.1103], ["Zn", 0.7482, 0.5729, 0.5204], ["Zn", 0.6122, 0.7066, 0.1433], ["O", 0.8376, 0.9428, 0.9247], ["O", 0.1791, 0.9573, 0.4186], ["O", 0.3278, 0.0428, 0.994], ["O", 0.1228, 0.659, 0.4327], ["Zn", 0.0656, 0.5232, 0.8372], ["Zn", 0.7561, 0.9485, 0.1927], ["O", 0.2225, 0.5409, 0.6125], ["O", 0.7082, 0.5264, 0.3842], ["Zn", 0.9504, 0.8774, 0.0303], ["Zn", 0.6475, 0.141, 0.2704], ["O", 0.8088, 0.5738, 0.1308], ["Zn", 0.08, 0.506, 0.3703], ["O", 0.0035, 0.8182, 0.2955], ["Zn", 0.7239, 0.2401, 0.7305], ["Zn", 0.4811, 0.368, 0.6683], ["Zn", 0.5547, 0.9267, 0.3828], ["Zn", 0.8074, 0.7055, 0.0422], ["Zn", 0.4681, 0.5273, 0.1333], ["Zn", 0.9536, 0.5325, 0.0996], ["O", 0.3366, 0.7559, 0.6249], ["O", 0.8288, 0.2808, 0.6312], ["O", 0.9937, 0.0833, 0.5512], ["O", 0.2468, 0.482, 0.3677], ["Zn", 0.1254, 0.044, 0.8297], ["O", 0.2839, 0.2268, 0.3518], ["O", 0.71, 0.1492, 0.8585], ["O", 0.5739, 0.9568, 0.9277], ["Sr", 0.9804, 0.6479, 0.607], ["Zn", 0.0821, 0.8199, 0.4258], ["O", 0.0695, 0.9527, 0.955], ["Zn", 0.6416, 0.8262, 0.8563], ["Zn", 0.6846, 0.2807, 0.9557], ["Zn", 0.9389, 0.0656, 0.9223], ["O", 0.2018, 0.9249, 0.766], ["Zn", 0.4895, 0.6766, 0.9683], ["Zn", 0.1269, 0.8105, 0.8452], ["O", 0.4023, 0.3475, 0.544], ["Zn", 0.4396, 0.4031, 0.9149], ["O", 0.4252, 0.9526, 0.2891], ["O", 0.896, 0.8302, 0.6957], ["O", 0.5, 0.1744, 0.2364], ["O", 0.5994, 0.5806, 0.0348], ["O", 0.1446, 0.2001, 0.8458], ["O", 0.5889, 0.4255, 0.2225], ["O", 0.2166, 0.6598, 0.171], ["O", 0.7802, 0.5685, 0.6642], ["Zn", 0.8717, 0.3646, 0.9479], ["Sr", 0.1831, 0.1532, 0.206], ["Sr", 0.9004, 0.2489, 0.4528], ["O", 0.2088, 0.4657, 0.853], ["Zn", 0.553, 0.9118, 0.6379], ["O", 0.2497, 0.7904, 0.9431], ["O", 0.8229, 0.7126, 0.4913], ["Zn", 0.3205, 0.364, 0.2925], ["Zn", 0.304, 0.7165, 0.0632], ["Zn", 0.8209, 0.9635, 0.7679], ["O", 0.5143, 0.6456, 0.2429], ["O", 0.4863, 0.4712, 0.7833], ["O", 0.0195, 0.558, 0.2364], ["Sr", 0.8472, 0.6867, 0.2987], ["Sr", 0.3327, 0.6006, 0.7717], ["O", 0.0055, 0.4461, 0.9748], ["Zn", 0.0233, 0.9627, 0.2349], ["Sr", 0.5119, 0.1404, 0.8481], ["Zn", 0.7033, 0.3825, 0.3171], ["Zn", 0.708, 0.0292, 0.9684], ["Zn", 0.236, 0.3236, 0.7719]]}, "run_times": ["r²SCAN and HSE06 on the channel's crystal in our DFT code (4 atoms): 11 s on 16 vCPUs (Intel Xeon).", "melt, quench and vibrations of the glass with PET-MAD, 6 runs (130 atoms): 2,488 to 2,893 s each on 4 vCPUs (AMD EPYC).", "r²SCAN relaxation of the glass in our DFT code, 6 runs (130 atoms): 944 to 1,927 s each on 16 vCPUs (Intel Xeon).", "levels of the glass in our DFT code, once with HSE06 and twice with dielectric-dependent PBE0, 6 runs (130 atoms): 876 to 1,721 s each on 16 vCPUs (Intel Xeon).", "melt and quench of the insulator on the channel with PET-MAD, 10 runs (317 atoms): 658 to 2,556 s each on 16 vCPUs (AMD EPYC, Intel Xeon).", "r²SCAN relaxation of the stack in our DFT code, 10 runs (407 atoms): 626 to 1,497 s each on 16 vCPUs (Intel Xeon)."]}